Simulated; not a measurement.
{"formula": "NbP", "space_group": "I4_1md", "property": "core-level shift in X-ray photoemission", "of": {"line": "P 2p", "reference": "CoP, in space group 62"}, "method": {"name": "r²SCAN without spin–orbit coupling, with a core electron lifted to the Fermi level on one atom in a supercell of 36 atoms, and the valence electrons relaxed (ΔSCF). Our own script subtracts the reference crystal's result", "program": "VASP 6.6.1", "known_error": "In our tests on 43 lines of metals it missed the measured shifts by 0.3 eV on average, and Pd's and Pt's in intermetallics were about 0.6 too high."}, "notes": ["A positive shift is a higher binding energy than the reference's. The initial-state part is from the level's depth in the ground state, and the screening part is positive where the hole is screened less well than in the reference. Satellites, vibrations and surfaces are left out.", "The level's depth is from the crystal's own cell, and the screening part from two runs of the supercell with the same settings, with the hole and without. There the hole's atom is a species of its own, and the others may have softer PAW files.", "The reference was calculated at its measured structure."], "caution": "The crystal's structure or ground state is in some doubt; see the notes after the results.", "values": {"binding_energy_from_the_fermi_level_eV": 128.12, "binding_energy_shift_eV": -1.38, "initial_state_part_eV": -1.6, "screening_part_eV": 0.22, "counted_from": "the Fermi level", "reference_counted_from": "the Fermi level"}, "structure": {"cell": {"a": 3.34, "c": 11.449}, "sites": [["Nb", "4a", 0, 0, 0], ["P", "4a", 0, 0, 0.4171]], "relaxed_in": "r²SCAN", "starting_structure": "a calculated one from the Materials Project"}, "ground_state": {"method": "r²SCAN", "program": "our DFT code", "energy_above_hull_meV_per_atom": 0, "magnetic_order": "none"}, "notes_on_the_results": {"notes": ["The remaining notes are on the crystal's structure and ground state.", "The ground state's bands, in r²SCAN, touch or overlap only slightly, and that functional can close a real gap."]}, "run_times": {"this_property": ["VASP, r²SCAN ground state with its core levels, 2 runs: 61 s (4 atoms, 3,200 k-points) and 2.0 min (8 atoms, 924 k-points) on 16 vCPUs.", "VASP, r²SCAN ΔSCF core-level binding energy from a ground state and a core-hole run, 2 runs: 3.5 min (36 atoms, 45 k-points) and 20 min (64 atoms, 3×3×3 k-mesh) on 16 vCPUs.", "Together these used 7.1 vCPU-hours.", "Its runs, timed or not, include those on its reference."]}}